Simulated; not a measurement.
{"formula": "C12H6F2N2O4Zn", "space_group": "Fdd2", "property": "spin–orbit splittings at the band edges", "method": {"name": "r²SCAN with spin–orbit coupling", "program": "dft", "known_error": "In our tests on 11 semiconductors with no atom heavier than tellurium, r²SCAN's split-off energies were typically 5% under the measured ones (in Carrier and Wei, arXiv:cond-mat/0403409), while its gaps are usually too narrow, and its spin splittings have had only one test against measurement (Sakano et al., arXiv:1205.3005)."}, "notes": ["The bands, and so the gap, were made self-consistent with spin–orbit coupling, with no atom moved.", "Coordinates of k are in the reciprocal axes of the conventional cell.", "The remaining notes are on the crystal's structure and ground state.", "The gap in r²SCAN+rVV10 is typically 20 to 30% too narrow, by our tests."], "structure": {"cell": {"a": 12.309, "b": 19.876, "c": 9.353}, "sites": [["Zn", "8a", 0, 0, 0.0008], ["C", "16b", 0, 0.1771, 0.5308], ["C", "16b", 0.0215, 0.1091, 0.5507], ["C", "16b", 0.0688, 0.2152, 0.4452], ["C", "16b", 0.0711, 0.3736, 0.6486], ["C", "16b", 0.0945, 0.2899, 0.1017], ["C", "16b", 0.1108, 0.0834, 0.4799], ["O", "16b", 0.1072, 0.0728, 0.9497], ["O", "16b", 0.1223, 0.2319, 0.0653], ["N", "16b", 0.0931, 0.4393, 0.6329], ["H", "16b", -0.0009, 0.3535, 0.5967], ["H", "16b", 0.0297, 0.4219, 0.1188], ["H", "16b", 0.0522, 0.268, 0.4263], ["F", "16b", 0.1162, 0.2676, 0.7408]], "relaxed_in": "r²SCAN+rVV10", "starting_structure": "a measured one from the Crystallography Open Database"}, "values": {"r²SCAN_gap_without_the_coupling_eV": 3.24, "r²SCAN_gap_with_the_coupling_eV": 3.24, "valence_top_at": "Γ", "conduction_bottom_at": "near k = (0.33, 0, 0)", "valence_spin_splitting_meV": 0, "valence_spin_splitting_coefficient_α_eV_Å": "under 0.05", "conduction_spin_splitting_meV": 0}, "ground_state": {"method": "r²SCAN+rVV10", "program": "dft", "energy_above_hull_meV_per_atom": 281, "magnetic_order": "none"}, "notes_on_the_results": {"notes": ["Without the coupling, neither edge is a threefold level that lies clear of the other bands, so no split-off energy is given.", "Spins at the valence edge: the band's two branches lie within 1 meV of each other. Near Γ they have no splitting that is linear in k, or one with a coefficient under 0.05 eV Å.", "Spins at the conduction edge: the band's two branches lie within 1 meV of each other. The edge lies 0.170 Å⁻¹ from Γ, where time reversal makes them meet, and 3.0 meV lower than the band there. That is more than the splitting, so the edge has been moved by something else, and no linear coefficient describes it."]}, "run_times": {"this_property": ["r²SCAN single point (54 atoms, 16 k-points): 22 s on 4 vCPUs (AMD EPYC).", "r²SCAN single point (54 atoms, 75 k-points): 21 s on 16 vCPUs (AMD EPYC).", "r²SCAN single point with band energies, 2 runs (54 atoms, 16 k-points): 17 s (bands at 11 k-points) and 41 s (bands at 53 k-points) on 16 vCPUs (AMD EPYC).", "r²SCAN+SOC single point with band energies (54 atoms, 16 k-points, with a search for the band edges over many further k-points): 1.9 min on 16 vCPUs (AMD EPYC).", "Together these used 52 vCPU-minutes."]}}